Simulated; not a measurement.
{"formula": "Li8Pb2Mn2O11", "space_group": "P1", "property": "Bader charges", "method": {"name": "r²SCAN+U (U = 1.7 eV on Mn), with Bader's analysis of the density", "program": "our DFT code", "known_error": "In our tests on over 100 crystals, our DFT code's and VASP's mean charges of an element differed by 0.01 e in the median, and by about 0.3 e at most, in perchlorates, where our DFT code's match a calculation with all the electrons."}, "notes": ["Sites are numbered by element in the order of the structure's list, and are given only where an element's atoms differ by 0.05 e or more.", "A Bader charge is not an oxidation state: in a salt it's usually smaller, and in an alloy it also counts how the atoms share the space.", "Our own script averages the atoms' charges, and gives any maximum of the density on a bond between two like atoms of a non-metal or metalloid to those atoms.", "The values leave out spin–orbit coupling.", "The remaining notes are on the crystal's structure and ground state.", "In our tests on oxides, the gap in r²SCAN with a U missed measured ones by 0.5 eV on average, and was about as often too wide as too narrow.", "r²SCAN+U can choose the wrong magnetic order, or give one to a crystal that really has none."], "structure": {"cell": {"a": 5.247, "b": 5.46, "c": 8.523, "alpha": 89.46, "beta": 76.08, "gamma": 83.24}, "sites": [["Li", "1a", 0, 0, 0], ["Li", "1a", 0.085, 0.7591, 0.5658], ["Li", "1a", 0.2265, 0.2039, 0.4335], ["Li", "1a", 0.3427, 0.7858, 0.2476], ["Li", "1a", 0.4699, 0.2051, 0.1185], ["Li", "1a", 0.572, 0.5189, 0.5029], ["Li", "1a", 0.6817, 0.6447, 0.9305], ["Li", "1a", 0.8866, 0.3321, 0.6979], ["Pb", "1a", 0.4869, 0.0087, 0.7101], ["Pb", "1a", 0.9397, 0.4762, 0.1696], ["Mn", "1a", 0.2558, 0.5115, 0.8182], ["Mn", "1a", 0.7851, -0.0109, 0.3413], ["O", "1a", 0.0797, 0.8087, 0.8042], ["O", "1a", 0.1145, 0.0984, 0.2102], ["O", "1a", 0.2311, 0.4061, 0.6199], ["O", "1a", 0.3311, 0.5351, 0.0298], ["O", "1a", 0.4569, 0.8921, 0.4629], ["O", "1a", 0.6017, 0.3032, 0.2981], ["O", "1a", 0.5942, 0.591, 0.7281], ["O", "1a", 0.7146, 0.8465, 0.1422], ["O", "1a", 0.8629, 0.1023, 0.5266], ["O", "1a", 0.9439, 0.3544, 0.9261], ["O", "1a", 0.98, 0.6803, 0.3698]], "relaxed_in": "r²SCAN+U (U = 1.7 eV on Mn)", "starting_structure": "a calculated one from the Open Quantum Materials Database"}, "values": {"mean_charges_e": {"Li": 0.9, "Pb": 1.64, "Mn": 1.93, "O": -1.3}, "charges_of_unlike_sites_e": {"Pb1": 1.23, "Pb2": 2.05, "Mn1": 1.87, "Mn2": 1.98, "O1": -1.21, "O2": -1.35, "O3": -1.34, "O4": -1.31, "O5": -1.31, "O6": -1.28, "O7": -1.31, "O8": -1.36, "O9": -1.29, "O10": -1.32, "O11": -1.24}, "mean_basin_volumes_Å3": {"Li": 3.1, "Pb": 18.3, "Mn": 7.1, "O": 14.5}}, "ground_state": {"method": "r²SCAN+U", "program": "our DFT code", "energy_above_hull_meV_per_atom": 88, "magnetic_order": "antiferromagnetic"}, "run_times": {"this_property": ["Our DFT code, r²SCAN+U single point with Bader charges (46 atoms, 96 k-points, spin-polarised): 5.1 min on 16 vCPUs (Intel Xeon)."]}}